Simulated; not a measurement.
{"formula": "Rb2CeNd2Se6", "space_group": "C2/m", "property": "band gap", "method": {"name": "HSE06, without phonons or spin–orbit coupling", "program": "our DFT code", "known_error": "In our three tests on gaps that end in an empty f level, HSE06 without spin–orbit coupling lay 0 to 1.1 eV above the measured optical gap."}, "notes": ["Real 4f levels can lie within the gap, and absorb light below it.", "Coordinates of k are in the reciprocal axes of the conventional cell.", "The remaining notes are on the crystal's structure and ground state.", "Nd is calculated as trivalent, with its 4f electrons held in the core, so their moment and levels are left out. Its PAW file is pslibrary's, regenerated with an added f projector that was set by agreement with VASP.", "r²SCAN leaves the 4f electron of trivalent Ce at the Fermi level, which can make an insulator a metal. A partly filled 4f shell has several states in r²SCAN, and a calculation can end in one that is up to 0.1 eV per atom above the lowest."], "caution": "The crystal's structure or ground state is in some doubt; see the notes after the results.", "values": {"band_gap_eV": 2.12, "gap_type": "indirect, but nearly direct", "valence_top_at": "Γ", "conduction_bottom_at": "zone-boundary point k = (0.5, 0.5, −0.5)", "least_direct_gap_eV": 2.15, "least_direct_gap_at": "zone-boundary point k = (0, 1, 0)"}, "structure": {"cell": {"a": 7.404, "b": 12.773, "c": 8.398, "beta": 107.37}, "sites": [["Rb", "4g", 0, 0.1696, 0], ["Ce", "2c", 0, 0, 0.5], ["Nd", "4h", 0, 0.3337, 0.5], ["Se", "4i", 0.2552, 0, 0.3028], ["Se", "8j", 0.2288, 0.162, 0.6978]], "relaxed_in": "r²SCAN+rVV10", "starting_structure": "a calculated one from the Alexandria database"}, "ground_state": {"method": "r²SCAN+rVV10", "program": "our DFT code", "energy_above_hull_meV_per_atom": 43, "band_gap_eV": 1.18, "magnetic_order_without_the_4f_moments_of_Nd": "none"}, "notes_on_the_results": {"notes": ["The remaining notes are on the crystal's structure and ground state.", "Its Ce comes out tetravalent, with no moment, which is doubtful in a compound without N, O, F or Cl: in our tests Ce was trivalent in all 30 such compounds that had a gap and a measured structure, though most of their formulas ask for that. So the real crystal, if it exists, may have moments on Ce, and then a narrower gap or none, whatever the method's usual error."]}, "run_times": {"this_property": ["Our DFT code, HSE06 single point with band energies (11 atoms, 45 k-points, bands at 6 k-points): 5.2 min on 16 vCPUs (Intel Xeon)."]}}